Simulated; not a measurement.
{"formula": "MnSi", "space_group": "P2_13", "property": "the band gap in LAK, TASK, mTASK or HLE17, semilocal stand-ins for a hybrid", "method": {"name": "a meta-GGA made for gaps, starting from the crystal as relaxed in r²SCAN", "program": "VASP 6.6.1", "settings": {"functional": "LAK"}, "run_in": "LAK", "in_general": "Each meta-GGA is self-consistent on the ground state's structure and magnetic order, without spin–orbit coupling. In our tests against measured gaps, mean errors for s–p semiconductors and wide-gap insulators were: TASK +0.1 and −0.5 eV, mTASK +0.4 and +0.5, LAK −0.2 and −2.4, HLE17 −0.3 and −1.7, and r²SCAN −0.6 and −2.5. All were low for oxides with empty d shells, and TASK averaged −0.7 in oxides and fluorides. VASP gives the levels, and our own scripts find the band edges. Any check in GPAW calls Libxc through a wrapper of our own for LAK and HLE17, and makes some of its PAW files afresh."}, "structure": {"cell": {"a": 4.556}, "sites": [["Mn", "4a", 0.1109, 0.1109, 0.1109], ["Si", "4a", 0.4047, 0.4047, 0.4047]], "relaxed_in": "r²SCAN", "starting_structure": "a measured one from the Crystallography Open Database"}, "values": {"band_gap_in_LAK_in_eV": 0, "excess_of_the_least_direct_gap_over_the_band_gap_in_LAK_in_eV": null}, "notes_on_the_results": {"notes": ["Band gap in LAK, by VASP, on the structure and in the magnetic order that r²SCAN gave: none, so it is a metal. It keeps the ground state's symmetry and order of moments, so a gapped state with the orbitals or the charges ordered otherwise would be missed.", "Band gap in r²SCAN itself, by our DFT code in the ground state: none, so it is a metal.", "Moments within atomic spheres in LAK: Mn 2.32 μB (r²SCAN has 2.19), Si 0.16 μB (r²SCAN has 0.13)."]}, "run_times": {"this_calculation": ["VASP, LAK ground state and band-edge search, including its r²SCAN start (8 atoms, 250 k-points, spin-polarised): 4.6 min on 16 vCPUs (AMD EPYC)."]}}